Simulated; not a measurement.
{"formula": "Li3Tb2YS6", "space_group": "C2/m", "property": "relaxed structure and formation energy", "method": {"name": "r²SCAN", "program": "our DFT code", "known_error": "On compounds of trivalent lanthanides with 4f in the core in our tests, it missed measured volumes by 1.5% and five formation enthalpies by 0.1 eV per atom on average. Its competing phases and elements may have used any of our builds. Put on one zero, their energies agreed within 0.13 meV per atom in nine of ten, but about one magnetic run in fifty ended in another state."}, "notes": ["A learned potential took the relaxation's first steps, and DFT finished it. No distortion of lower symmetry was looked for, except any that an order of spins or orbitals brings, so the crystal may be unstable against one.", "The hull is built from a list of measured and predicted phases of these elements, in the same method. Most of those were relaxed by a learned potential and then loosely by DFT, which in a few left the potential's cell as it was.", "A label such as Li1 counts that element's sites, in the structure's order.", "The formation energy is relative to bcc Li, hcp Tb (taken without spin, though weak 5d moments would lower that metal by about 20 meV per atom in r²SCAN with 4f frozen), hcp Y (ferromagnetic in r²SCAN, unlike the real metal; the moments lower that metal by about 40 meV per Y atom) and orthorhombic S₈.", "Our list of phases has no other structure of this formula, so none was compared.", "Tb is calculated as trivalent, with its 4f electrons held in the core, so their moment and levels are left out. Its PAW file is pslibrary's, regenerated with an added f projector that was set by agreement with VASP.", "Holding 4f in the core leaves false steps in formation energy from one lanthanide to the next. The energy above the hull mostly cancels these steps. A frozen 4f shell overstates the lanthanides' contraction. In our r²SCAN tests against measured cells, insulators' volumes were typically 2% too large with Pr or Nd and 1 to 2% too small with Dy to Tm, against 0.5% too large with Y, La or Lu.", "The gap in r²SCAN is usually too narrow, but the 4f levels that are left out, above all Pr's and Tb's, can really lie inside a wide gap, and make the real one narrower still."], "values": {"formation_energy_eV_per_atom": -2.12, "energy_above_hull_meV_per_atom": 0, "band_gap_eV": 2.31, "gap_is_direct": false, "least_direct_gap_eV": 2.79, "density_g_per_cm3": 4.18, "volume_Å3_per_atom": 20.54, "magnetic_order_without_4f_moments": "none", "dimensions_of_bonding": 3, "is_polar": false, "nearest_neighbours_Å": {"Li–S": 2.73, "Y–S": 2.73, "Tb–S": 2.74}, "neighbours": {"Li1": "6 S at 2.74 Å [LiS₆ octahedron]", "Li2": "6 S (2 at 2.73, 2 at 2.74 and 2 at 2.75 Å) [LiS₆ octahedron]", "Tb": "6 S at 2.74 Å [TbS₆ octahedron]", "Y": "6 S at 2.73 Å [YS₆ octahedron]", "S1": "3 Li (2 at 2.73 and 1 at 2.74 Å), 1 Y at 2.73 Å and 2 Tb at 2.74 Å", "S2": "1 Y at 2.73 Å, 3 Li (2 at 2.74 and 1 at 2.75 Å) and 2 Tb at 2.74 Å"}, "shortest_distances_of_other_pairs_Å": {"Li–Y": 3.83, "Li–Tb": 3.83, "Li–Li": 3.91, "Tb–Tb": 3.92, "Tb–Y": 3.92}, "lowest_mixture_of_other_formulas": [{"formula": "LiTbS2", "space_group": "R-3m", "share_of_atoms": 0.667, "formation_energy_eV_per_atom": -2.118, "structure_is_from": "the Materials Project"}, {"formula": "LiYS2", "space_group": "R-3m", "share_of_atoms": 0.333, "formation_energy_eV_per_atom": -2.123, "structure_is_from": "the Materials Project"}], "energy_above_that_mixture_meV_per_atom": 0}, "structure": {"cell": {"a": 6.789, "b": 11.759, "c": 6.578, "beta": 110.12}, "sites": [["Li", "2a", 0, 0, 0], ["Li", "4g", 0, 0.3339, 0], ["Tb", "4h", 0, 0.1667, 0.5], ["Y", "2d", 0, 0.5, 0.5], ["S", "4i", 0.251, 0, 0.7501], ["S", "8j", 0.2504, 0.1662, 0.2497]], "relaxed_in": "r²SCAN", "before_relaxation": {"source": "a calculated one from the Alexandria database", "space_group": "C2/m", "cell": {"a": 6.803, "b": 11.784, "c": 6.581, "beta": 110.14}, "sites": [["Li", "2a", 0, 0, 0], ["Li", "4g", 0, 0.3339, 0], ["Tb", "4h", 0, 0.1667, 0.5], ["Y", "2d", 0, 0.5, 0.5], ["S", "4i", 0.2511, 0, 0.7511], ["S", "8j", 0.25, 0.1663, 0.2487]]}}, "notes_on_the_results": {"notes": ["Through its 6 S, each Li shares edges with 6 Li, 4 Tb and 2 Y, and corners with 4 Tb and 2 Y. Through its 6 S, Tb shares edges with 6 Li, 3 Tb and 3 Y, and corners with 6 Li. Through its 6 S, Y shares edges with 6 Li and 6 Tb, and corners with 6 Li.", "No moments survive from a start with parallel spins.", "The band gap is indirect, from a point near k = (0, 0.25, 0) to the zone-boundary point k = (0.5, 0.5, −0.5). The least direct gap lies at the zone-boundary point k = (0.5, 0.5, −0.5). Here k is in the reciprocal axes of the conventional cell."]}, "run_times": {"relaxation_and_ground_state": ["The learned potential PET-OMat, first guess at the structure, which DFT may not use (12 atoms): 6 s on 4 vCPUs (AMD EPYC).", "Our DFT code, r²SCAN single point, 2 runs (12 atoms): 18 s (36 k-points, spin-polarised) and 18 s (180 k-points) on 4 vCPUs (Intel Xeon).", "Our DFT code, r²SCAN relaxation (12 atoms, 36 k-points, 6 steps): 16 s on 4 vCPUs (Intel Xeon).", "Our DFT code, r²SCAN single point with band energies (12 atoms, 36 k-points, bands at 97 k-points): 8 s on 16 vCPUs (Intel Xeon).", "Our DFT code, r²SCAN single point with band energies, 3 runs (12 atoms, 36 k-points): from 12 s (bands at 44 k-points) to 15 s (bands at 17 k-points) on 4 vCPUs (Intel Xeon), summing to 40 s.", "Together these used 8.7 vCPU-minutes."]}}